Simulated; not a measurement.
{"formula": "SrPdCuSb2", "space_group": "P4/nmm", "property": "electric field gradients and quadrupole couplings", "method": {"name": "r²SCAN", "program": "our DFT code", "known_error": "In our tests on 74 crystals, 83 quadrupole couplings of various elements lay typically 10% from the measured ones, and within 25% four times in five, though small ones can be far off."}, "notes": ["The gradients are for atoms at rest. Vzz is the tensor's principal value of largest size. A coupling is the size of eQVzz/h, for the isotope's tabulated quadrupole moment Q (Stone, IAEA, INDC(NDS)-0833, 2021). A site's number counts its element's sites in the structure's order.", "Spin–orbit coupling is left out, which can move the gradients at and beside Sb. In our tests it moved some heavy elements' by next to nothing, and Bi's in Bi₂Se₃ by over half.", "The gradient at Pd is what is left of large parts that cancel. In our repeats of gradients over 0.3 × 10²¹ V/m² that passed our other checks, our DFT code's and VASP's sizes differed by over a quarter at 3 of 36 sites of Pd and 12 of 55 of Pt."], "caution": "Some of these results are doubtful; see the notes after them.", "structure": {"origin_choice": 2, "cell": {"a": 4.572, "c": 11.008}, "sites": [["Sr", "2c", 0.25, 0.25, 0.2397], ["Pd", "2c", 0.25, 0.25, 0.6318], ["Cu", "2a", 0.75, 0.25, 0], ["Sb", "2b", 0.75, 0.25, 0.5], ["Sb", "2c", 0.25, 0.25, 0.8743]], "relaxed_in": "r²SCAN", "starting_structure": "a calculated one, made by putting other elements into a structure from the Materials Project or the Crystallography Open Database and relaxing it with the learned potential PET-OMat"}, "values": {"sites": {"Sr": {"Vzz_1e21_V_per_m2": 2.48, "asymmetry": 0.0, "isotope": "87Sr", "quadrupole_coupling_size_MHz": 18.3, "highest_NQR_line_MHz": 3.05}, "Pd": {"Vzz_1e21_V_per_m2": -4.75, "asymmetry": 0.0, "isotope": "105Pd", "quadrupole_coupling_size_MHz": 75.8, "highest_NQR_line_MHz": 22.7}, "Cu": {"Vzz_1e21_V_per_m2": -0.49, "asymmetry": 0.0, "Vzz_axis": "along c", "isotope": "63Cu", "quadrupole_coupling_size_MHz": 2.59, "highest_NQR_line_MHz": 1.29}, "Sb1": {"Vzz_1e21_V_per_m2": -23.1, "asymmetry": 0.0, "isotope": "121Sb", "quadrupole_coupling_size_MHz": 303, "highest_NQR_line_MHz": 90.9}, "Sb2": {"Vzz_1e21_V_per_m2": -0.55, "asymmetry": 0.0, "isotope": "121Sb", "quadrupole_coupling_size_MHz": 7.18, "highest_NQR_line_MHz": 2.16}}}, "ground_state": {"method": "r²SCAN", "program": "our DFT code", "energy_above_hull_meV_per_atom": 10, "magnetic_order": "none"}, "notes_on_the_results": {"notes": ["At Cu, a coarser mesh of k-points changes the gradient by 9%.", "By Löwdin's projections, Cu's d orbitals hold 9.78 electrons, and dxy + dx²−y² − (dxz + dyz)/2 − dz² is +0.01, with z along the axis of Vzz. These counts move charge from anions to cations, so they compare only between sites with like neighbours, and to about 0.03 electron. A positive imbalance makes Vzz more positive, but uneven p orbitals, which aren't counted, often outweigh it.", "At Sr, Pd, Sb1 and Sb2, a coarser mesh of k-points may change the gradient by up to a quarter, or by 0.04 × 10²¹ V/m² where it is small."]}, "run_times": {"this_property": ["Our DFT code, r²SCAN single point with electric field gradients (10 atoms, 1,620 k-points): 20 s on 16 vCPUs (AMD EPYC).", "Our DFT code, r²SCAN single point with electric field gradients (10 atoms, 784 k-points): 37 s on 4 vCPUs (AMD EPYC).", "Our DFT code, r²SCAN single point (10 atoms, 384 k-points): 37 s on 4 vCPUs (AMD EPYC).", "Together these used 10 vCPU-minutes."]}}